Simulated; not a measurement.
{"formula": "KMoO(P2O7)", "space_group": "P2_1/c", "property": "band gap", "method": {"name": "HSE06, without phonons or spin–orbit coupling", "program": "dft", "known_error": "In our one test on a magnet of a 4d or 5d metal HSE06's gap was about 2 eV wider than the measured one, and in 44 magnetic insulators of 3d metals it missed by 0.7 eV on average."}, "notes": ["Whether the gap is direct is judged in the zone of the magnetic cell, which is twice as large as the crystal's primitive cell and folds its bands.", "Excitations within a partly filled d shell can absorb light far below this gap.", "An atomic sphere holds only a third to three quarters of a 4d or 5d ion's spin.", "The remaining notes are on the crystal's structure and ground state.", "The gap in r²SCAN+U may be too narrow, but a U on Mo or W can also open a gap in a crystal that is really a metal.", "r²SCAN+U can choose the wrong magnetic order, or give one to a crystal that really has none.", "A U can give moments to a compound with one d electron that really has none, as it does the metal SrVO₃, and VO₂, whose ions really pair."], "caution": "Some of these results are doubtful; see the notes after them.", "structure": {"cell": {"a": 5.087, "b": 11.756, "c": 12.546, "beta": 112.85}, "sites": [["K", "4e", 0.1743, 0.1325, 0.449], ["Mo", "4e", 0.4064, 0.1191, 0.1669], ["P", "4e", 0.1118, 0.0638, 0.865], ["P", "4e", 0.1168, 0.6936, 0.8516], ["O", "4e", 0.0418, 0.2116, 0.1147], ["O", "4e", 0.0693, 0.1749, 0.7854], ["O", "4e", 0.1451, 0.5868, 0.9179], ["O", "4e", 0.1864, 0.5289, 0.6457], ["O", "4e", 0.2417, 0.5283, 0.3155], ["O", "4e", 0.2989, 0.1052, 0.9833], ["O", "4e", 0.407, 0.7369, 0.8571], ["O", "4e", 0.4904, 0.133, 0.3094]], "relaxed_in": "r²SCAN+U (U = 2.7 eV on Mo)", "starting_structure": "a measured one from the Crystallography Open Database"}, "values": {"band_gap_eV": 3.23, "gap_type": "indirect, but nearly direct", "least_direct_gap_eV": 3.25, "sizes_of_the_largest_moments_within_atomic_spheres_μB": {"Mo": 0.42}}, "ground_state": {"method": "r²SCAN+U", "program": "dft", "energy_above_hull_meV_per_atom": 0, "band_gap_eV": 2.66, "magnetic_order": "antiferromagnetic"}, "notes_on_the_results": {"notes": ["HSE06 can hold up moments and open a false gap in a compound of a 4d or 5d metal that is really a metal, as many ruthenates and molybdates are."]}, "run_times": {"this_property": ["HSE06 single point with band energies (96 atoms, 4 k-points, bands at 2 k-points, spin-polarised): 1.7 min on 32 vCPUs (AMD EPYC)."]}}